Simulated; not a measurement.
{"formula": "K2AgSb", "space_group": "Cmcm", "property": "point defect", "of": {"defect": "Ba on K's site"}, "method": {"name": "DD-RSH-CAM supercell at one k-point, with the atoms held where r²SCAN+rVV10 left them after a search in PBEsol, and corrected for its size", "program": "VASP 6.6.1, with our DFT code for the band gap and the permittivities, and pydefect 0.10.1 for the correction", "known_error": "Seventeen donors' levels were 0.19 eV from measured ones on average, but the six deeper than 0.1 eV were 0.4 off and the worst 1.7."}, "notes": ["Charges from +1 to −1 were calculated, in a supercell of 48 atoms whose images lie 10.4 Å apart. There, at one mean-value k-point, away from Γ, VASP relaxed ten defect structures with PBEsol, and then, with r²SCAN+rVV10, the best at each charge that the defect held. A relaxation stops, often at its first step in the second functional, once it is predicted to gain under 4 meV more in the first or 8 meV in the second, and that gain is counted. One that runs out of steps may have up to 50 meV left. The size correction (after Kumagai and Oba) uses a static permittivity of 7.6 to 12.8 by axis.", "Only the nearest neighbours are listed, so longer bonds may be left out.", "A shallow level's depth isn't the hybrid's own, since the model takes its mass and permittivity from the study in r²SCAN.", "The remaining notes are on the crystal's structure and ground state.", "The gap in r²SCAN+rVV10 is typically 20 to 30% too narrow, by our tests."], "caution": "Some of these results are doubtful; see the notes after them.", "structure": {"cell": {"a": 10.384, "b": 8.283, "c": 6.199}, "sites": [["K", "8g", 0.1719, 0.3526, 0.25], ["Ag", "4a", 0, 0, 0], ["Sb", "4c", 0, 0.7338, 0.25]], "relaxed_in": "r²SCAN+rVV10", "starting_structure": "a measured one from the Crystallography Open Database"}, "values": {"host_band_gap_eV": 2.09, "stable_charges": [1, 0], "transition_levels": [{"charges": "+1/0", "above_valence_band_eV": 2.04, "below_conduction_band_eV": 0.05, "kind": "shallow donor"}]}, "ground_state": {"method": "r²SCAN+rVV10", "program": "our DFT code", "energy_above_hull_meV_per_atom": 0, "magnetic_order": "none"}, "notes_on_the_results": {"notes": ["VASP then ran DD-RSH-CAM on two of the defect's structures and on the perfect cell, with the atoms held. Those are the states that were stable in r²SCAN or might become so, and the hybrid hasn't tested any other charge. The valence-band top is the perfect cell's highest level, moved by r²SCAN's step from its k-point to the true top, and the gap of 2.1 eV is DD-RSH-CAM's by our DFT code. These values leave out spin–orbit coupling, which narrows the ground state's gap by 0.03 eV. DD-RSH-CAM's share of exact exchange falls from 100% at short range to 15% at long range, which is the inverse of the crystal's electronic permittivity, and is half way between at 0.4 Å.", "As the Fermi level rises through the gap, the defect's charge goes from +1 to 0. (+1/0) is shallow: no deeper state of its electron was found, and a hydrogen-like model with a calculated band mass of 0.4 free-electron masses binds it by roughly 0.053 eV. No negative state was found to be stable in the gap.", "Counting from the valence-band top, the study from r²SCAN+rVV10's energies, in HSE06's gap of 1.7 eV, has (+1/0) shallow, about 0.053 eV from the conduction-band bottom by a hydrogen-like model.", "At a charge of +1, it has 4 Sb at 3.49 to 3.56 Å, 4 Ag at 3.69 to 3.91 Å and 5 K at 3.77 to 4.06 Å, where K had 4 Sb at 3.55 to 3.65 Å, 5 K at 3.57 to 3.95 Å and 4 Ag at 3.76 to 3.94 Å.", "At a charge of −1 the extra electrons spread widely from each of the search's usual starting structures that settled in PBEsol, whose conduction band lies too low. So four distorted starting structures were relaxed again at a k-point where that band lies 0.40 eV higher. None gave a settled structure with those electrons localised in the gap. A DX centre isn't ruled out.", "The remaining notes are on the crystal's structure and ground state.", "The crystal's relaxation began in space group C222_1 with 8 atoms in the primitive cell, and ended within 0.03 Å of the higher symmetry of space group Cmcm."]}, "run_times": {"this_property": ["Our DFT code, r²SCAN DFPT permittivity and Born charges with their ground state (8 atoms, 72 k-points, 480-point k-mesh for the density and further k-points of its own for the field's response): 76 s on 16 vCPUs (AMD EPYC).", "Our DFT code, RPA@r²SCAN dielectric matrix at one q-point with its ground state (8 atoms, 2 k-points, 1,112 empty bands, 150 eV screening cutoff): 23 s on 16 vCPUs (AMD EPYC).", "Our DFT code, DD-RSH-CAM single point (8 atoms, 64 k-points): 94 s on 16 vCPUs (AMD EPYC).", "Our DFT code, DD-RSH-CAM's screened stand-in single point with band energies (8 atoms, 64 k-points, bands at 2 k-points): 1.7 min on 16 vCPUs (AMD EPYC).", "Our DFT code, r²SCAN single point, 2 runs (8 atoms): 9 s (36 k-points) and 12 s (144 k-points) on 4 vCPUs (AMD EPYC).", "Our DFT code, r²SCAN single point with band energies, 2 runs (8 atoms, 36 k-points): 9 s (bands at 32 k-points) and 15 s (bands at 67 k-points) on 4 vCPUs (AMD EPYC).", "Our DFT code, HSE06 single point with band energies (8 atoms, 64 k-points, bands at 2 k-points): 79 s on 16 vCPUs (AMD EPYC).", "Our DFT code, r²SCAN single point with band energies (8 atoms, 105 k-points, bands at 4 k-points): 13 s on 4 vCPUs (AMD EPYC).", "Our DFT code, r²SCAN DFPT Γ-point phonons, permittivity and Born charges with their ground state (8 atoms, 72 k-points, 252-point k-mesh for the density and further k-points of its own for the field's response): 79 s on 16 vCPUs (AMD EPYC).", "pydefect, finite-size charge corrections, 10 runs: 2 to 3 s each on 4 vCPUs, summing to 21 s.", "Its runs, timed or not, include those on the perfect crystal, and the semilocal search for the defect's structures."]}}